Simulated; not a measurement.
{"formula": "HfTi2As", "space_group": "Cmcm", "property": "relaxed structure and formation energy", "method": {"name": "r²SCAN", "program": "dft", "known_error": "On compounds other than oxides and halides in our tests, it missed measured formation enthalpies by 0.06 eV per atom and volumes by 1.6% on average. Its competing phases and elements may have used any of our builds. Put on one zero, their energies agreed within 0.13 meV per atom in nine of ten, but about one magnetic run in fifty ended in another state."}, "notes": ["A learned potential took the relaxation's first steps, and DFT finished it. No distortion of lower symmetry was looked for, except any that an order of spins or orbitals brings, so the crystal may be unstable against one.", "The values with spin–orbit coupling rest on a further run, with no atom moved and the spins started along c. All the others leave it out.", "The hull is built from a list of measured and predicted phases of these elements, in the same method. Most of those were relaxed by a learned potential and then loosely by DFT, which in a few left the potential's cell as it was.", "In our tests the cohesive energies of 22 transition metals missed by 0.4 eV per atom on average, and a compound carries its elements' errors in proportion.", "The states at the Fermi level are averaged over about 0.1 eV.", "The formation energy is relative to hcp Hf, ω-Ti (lower in r²SCAN than its usual form) and black As (not its usual form).", "Our list of phases has no other structure of this formula, so none was compared."], "caution": "Some of these results are doubtful; see the notes after them.", "values": {"formation_energy_eV_per_atom": -0.767, "energy_above_hull_meV_per_atom": 0, "cohesive_energy_eV_per_atom": 5.42, "band_gap_eV": 0.0, "states_at_fermi_level_per_eV_per_atom": 0.59, "unenhanced_sommerfeld_coefficient_mJ_per_K2_per_mol_of_atoms": 1.39, "density_g_per_cm3": 8.28, "volume_Å3_per_atom": 17.51, "magnetic_order": "antiferromagnetic", "kind_of_order_is_decided_in_this_method": false, "net_moment_μB_per_formula_unit": 0.0, "formation_energy_with_spin_orbit_eV_per_atom": -0.766, "band_gap_with_spin_orbit_eV": 0.0, "states_at_fermi_level_with_spin_orbit_per_eV_per_atom": 0.59, "dimensions_of_bonding": 3, "is_polar": false, "nearest_neighbours_Å": {"Ti–As": 2.59, "Hf–As": 2.78}, "neighbours": {"Hf": "3 As (2 at 2.78 and 1 at 2.84 Å), 10 Ti (4 at 3.02, 4 at 3.10 and 2 at 3.49 Å) and 2 Hf at 3.51 Å", "Ti": "3 As (2 at 2.59 and 1 at 2.67 Å), 4 Ti (1 at 2.83, 2 at 2.92 and 1 at 3.35 Å) and 5 Hf (2 at 3.02, 2 at 3.10 and 1 at 3.49 Å)", "As": "6 Ti (4 at 2.59 and 2 at 2.67 Å) and 3 Hf (2 at 2.78 and 1 at 2.84 Å)"}, "lowest_mixture_of_other_formulas": [{"formula": "HfTiAs", "space_group": "Pnma", "share_of_atoms": 0.562, "formation_energy_eV_per_atom": -0.995, "structure_is_from": "OQMD"}, {"formula": "Ti3As", "space_group": "P4_2/n", "share_of_atoms": 0.25, "formation_energy_eV_per_atom": -0.739, "structure_is_from": "the Materials Project"}, {"formula": "HfTi2", "space_group": "P6/mmm", "share_of_atoms": 0.188, "formation_energy_eV_per_atom": -0.017, "structure_is_from": "OQMD"}], "energy_above_that_mixture_meV_per_atom": -19}, "structure": {"cell": {"a": 3.514, "b": 9.989, "c": 7.982}, "sites": [["Hf", "4c", 0, 0.0552, 0.25], ["Ti", "8f", 0, 0.3621, 0.0401], ["As", "4c", 0, 0.7705, 0.25]], "relaxed_in": "r²SCAN", "before_relaxation": {"source": "a calculated one from the Alexandria database", "space_group": "Cmcm", "cell": {"a": 3.53, "b": 10.011, "c": 7.995}, "sites": [["Hf", "4c", 0, 0.0546, 0.25], ["Ti", "8f", 0, 0.3626, 0.0399], ["As", "4c", 0, 0.7704, 0.25]]}}, "notes_on_the_results": {"notes": ["Through its 3 As, Hf shares edges with 2 Ti, and corners with 6 Hf (Hf–As–Hf 78 to 141°) and 14 Ti. Through its 3 As, Ti shares edges with 1 Hf and 3 Ti, and corners with 7 Hf and 9 Ti (Ti–As–Ti 85 to 139°).", "The relaxed crystal is itself among the listed phases, one from Alexandria.", "The magnetic order is undecided, since the lowest states are too close to rank with confidence. Only some starts reach its moments, and DFT often gives such a metal moments that the real one lacks, so this one's may not be real."]}, "run_times": {"relaxation_and_ground_state": ["The learned potential PET-MAD, first guess at the structure, which DFT may not use (8 atoms): 10 s on 4 vCPUs (Intel Xeon).", "r²SCAN single point, 12 runs (8 atoms): from 9 s (240 k-points, light settings) to 38 s (240 k-points, spin-polarised, light settings) on 4 vCPUs (AMD EPYC), summing to 4.2 min.", "r²SCAN single point, 9 runs (16 atoms, spin-polarised): from 12 s (120 k-points, light settings) to 58 s (400 k-points) on 16 vCPUs (AMD EPYC), summing to 3.5 min.", "r²SCAN relaxation (8 atoms, 288 k-points, 7 steps): 14 s on 16 vCPUs (AMD EPYC).", "r²SCAN single point with band energies (16 atoms, 400 k-points, bands at 177 k-points, spin-polarised): 91 s on 16 vCPUs (AMD EPYC).", "r²SCAN single point with density of states (16 atoms, 72 k-points, 576-point k-mesh for the density of states, spin-polarised): 29 s on 16 vCPUs (AMD EPYC).", "r²SCAN+SOC single point with density of states (16 atoms, 72 k-points, 576-point k-mesh for the density of states): 2.0 min on 16 vCPUs (AMD EPYC).", "Together these used 2.4 vCPU-hours."]}}